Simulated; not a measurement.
{"formula": "Cr3Si", "space_group": "Pm-3n", "property": "barrier to an atom's migration", "of": {"atom": "Cr", "mechanism": "vacancy", "path": "the easiest that leads in all three directions"}, "method": {"name": "r²SCAN in a supercell, on paths from nudged elastic bands in the learned potential PET-OMat", "program": "The DFT code, with UPET 0.3.1 and ASE 3.30 for the paths"}, "notes": ["The barrier is the least energy, above the lowest form of one isolated vacancy, at which the hops that were found join into one network in three directions. The energy to make the vacancy, its binding to other defects, and zero-point motion are left out.", "The supercell has 64 atoms and repeats every 9.0 Å, with the crystal's lattice held. The vacancy is neutral, since the crystal is a metal.", "The potential's own figures and the size corrections come from structures that the learned potential PET-OMat relaxed and DFT didn't. The potential was trained on PBE.", "Only hops between Cr's own sites were tried, though in an alloy a path through another element's may be lower.", "Each energy has its own size correction, for the strain between the defect and its periodic copies, which the potential finds in a cell of 256 atoms.", "For such a defect a potential can be much farther from DFT than for a simple ion in a salt. PET-OMat takes no spins as input, and learned mostly from parallel ones.", "The search follows a limited number of forms and hops, and can miss a lower path.", "Fixed settings of the search for hops, unless a run says otherwise: BFGS relaxes the defect's forms to 0.015 eV/Å or for 150 steps, whichever comes first. Each hop is first relaxed halfway along, in up to 5 of the roomiest ways past the atoms in between. Only hops that may bear on a barrier, and a few more, get a band, by one of those ways. Another way gets one only if its middle lies below that band's top, so a lower way can be missed. A band starts with 5 to 9 images between its ends, and has springs of 1 eV/Å² and the improved tangent. FIRE moves it to 0.3 eV/Å or for 25 steps, and then, with its top image climbing and looser limits for the others, to 0.04 eV/Å or for 80 steps. A band that passes a resting place is split there. A top image that hasn't settled is then moved on its own, by BFGS. A hop is given up if its ends relax to other places, if over 0.12 eV/Å is left on its top image, or if an atom jumps over 2.2 Å between images. In a larger cell BFGS relaxes each form and saddle to 0.01 eV/Å or for 110 steps, with a saddle kept from moving along its band. Any band still running 120 minutes into the search is stopped, and so is any relaxation at 180 minutes.", "Fixed settings of DFT's correction of a hop: it takes up to 10 quasi-Newton steps, which start from the potential's force constants and move no atom over 0.2 Å. They end once the next is predicted to change the energy by under 0.02 eV, or 0.06 after the last that is allowed, and that change is added. A saddle whose first forces reach 0.15 eV/Å (rms) is also tested by a step off it, if any step is left.", "The remaining notes are on the crystal's structure and ground state.", "r²SCAN can give a metal moments that are too large, or that the real one lacks, and can choose the wrong order."], "caution": "The crystal's structure or ground state is in some doubt; see the notes after the results.", "structure": {"cell": {"a": 4.509}, "sites": [["Cr", "6c", 0.25, 0, 0.5], ["Si", "2a", 0, 0, 0]], "relaxed_in": "r²SCAN", "starting_structure": "a measured one from the Crystallography Open Database"}, "values": {"barrier_in_all_three_directions_eV": 2.84, "hops_calculated_in_DFT": [{"between": "two Cr sites", "length_Å": 2.76, "direction": "along ⟨211⟩", "saddle_above_the_lowest_form_eV": 2.84}], "neighbours_of_the_moving_atom": {"at_the_limiting_saddle": "3 Cr at 2.18 to 2.53 Å and 2 Si at 2.33 Å", "nearest_other_atom_there": "Cr at 2.95 Å", "nearest_Cr_there_had_they_not_moved": "2.11 to 2.38 Å", "nearest_Cr_when_it_is_on_its_lattice_site": "2 at 2.25 Å"}, "size_correction_in_the_barrier_eV": 0.08, "by_the_learned_potential_alone": {"barrier_in_all_three_directions_eV": 2.68, "energies_along_the_limiting_hop_without_size_correction_eV": [0.0, 0.8, 2.12, 2.6, 2.03, 0.7, 0.01], "limiting_hop_bows_by_Å": 0.0}}, "ground_state": {"method": "r²SCAN", "program": "dft", "energy_above_hull_meV_per_atom": 0, "magnetic_order": "antiferromagnetic"}, "notes_on_the_results": {"notes": ["The supercell's net moment is 2.1 μB with the vacancy at rest, and 0.9 at the saddle, where the moving Cr has 2.2. Each was started from one pattern of spins, and other states of the spins or orbitals, which weren't searched, could shift the barrier. Hops that differ only in the spins of their two sites count as one, so another of them may be lower.", "On the potential's vacancy and saddle, r²SCAN found forces of 0.15 eV/Å (rms). Relaxing them in r²SCAN moved atoms by up to 0.05 Å. That took 1 step for the vacancy and 1 step for the saddle.", "Of 2 candidate hops, the potential has a finished band for each. With no correction for the cell's size, it has the limiting hop's top at 2.60 eV. The lowest hop that this calculation left to the potential is one of 2.25 Å along ⟨100⟩, with its top at 1.26 eV.", "The easiest path, which crosses the crystal along ⟨100⟩, or along a like direction in a separate row, takes 1.32 eV, by a calculation that rests partly on structures which only the potential relaxed.", "In the supercell the potential has 1.26 eV for the saddle that limits its own easiest path, and on the same structures, with no atom moved, a second potential, MACE-MPA-0, has 1.44 eV.", "The remaining notes are on the crystal's structure and ground state.", "Learned potentials relaxed some other structures of this formula and put them higher, and DFT didn't calculate them, so one may still be lower.", "In its magnetic order, a distortion strains the crystal by up to 0.4%, which is averaged out in the structure that is given."]}, "run_times": {"this_property": ["The learned potential PET-OMat, relaxations and nudged elastic bands for a vacancy's hops, then single points of the smaller cell in MACE-MPA-0 (63 atoms, at least 2 paths, minima and saddles relaxed again with 255 atoms): 42 s on 16 vCPUs (AMD EPYC).", "The learned potential PET-OMat, finite-difference Hessian to precondition DFT's steps, 2 runs (63 atoms): 40 to 44 s each on 4 vCPUs (AMD EPYC).", "r²SCAN single point, 5 runs (63 atoms, 5×5×5 k-mesh, spin-polarised): 7.2 to 9.1 min each on 16 vCPUs (AMD EPYC), summing to 41 min.", "Together these used 11 vCPU-hours."]}}